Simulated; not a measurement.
{"formula": "BaCaAg2P2", "space_group": "P-3m1", "property": "electric field gradients and quadrupole couplings", "method": {"name": "r²SCAN", "program": "dft", "known_error": "In our tests on 74 crystals, 83 quadrupole couplings of various elements lay typically 10% from the measured ones, and within 25% four times in five, though small ones can be far off."}, "notes": ["The gradients are for atoms at rest. Vzz is the tensor's principal value of largest size. A coupling is the size of eQVzz/h, for the isotope's tabulated quadrupole moment Q (Stone, IAEA, INDC(NDS)-0833, 2021)."], "caution": "The crystal's structure or ground state is in some doubt; see the notes after the results.", "values": {"sites": {"Ba": {"Vzz_1e21_V_per_m2": -4.05, "asymmetry": 0.0, "Vzz_axis": "along c", "isotope": "137Ba", "quadrupole_coupling_size_MHz": 23.1, "highest_NQR_line_MHz": 11.6}, "Ca": {"Vzz_1e21_V_per_m2": 0.25, "asymmetry": 0.0, "isotope": "43Ca", "quadrupole_coupling_size_MHz": 0.249, "highest_NQR_line_MHz": 0.053}, "Ag": {"Vzz_1e21_V_per_m2": 20.8, "asymmetry": 0.0}, "P": {"Vzz_1e21_V_per_m2": -3.79, "asymmetry": 0.0}}}, "structure": {"cell": {"a": 4.416, "c": 8.282}, "sites": [["Ba", "1a", 0, 0, 0], ["Ca", "1b", 0, 0, 0.5], ["Ag", "2d", "1/3", "2/3", 0.2839], ["P", "2d", "1/3", "2/3", 0.7288]], "relaxed_in": "r²SCAN", "starting_structure": "a calculated one from the Alexandria database"}, "ground_state": {"method": "r²SCAN", "program": "dft", "energy_above_hull_meV_per_atom": 11, "magnetic_order": "none"}, "notes_on_the_results": {"notes": ["The remaining notes are on the crystal's structure and ground state.", "In r²SCAN, a gap as narrow as this crystal's is often half the real one, or less."]}, "run_times": {"this_property": ["r²SCAN single point with electric field gradients (6 atoms, 375 k-points): 6 s on 4 vCPUs (AMD EPYC)."]}}